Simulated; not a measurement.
{"formula": "CeC2", "space_group": "I4/mmm", "property": "relaxed structure and ground state", "method": {"name": "RPBE", "program": "dft", "in_general": "The crystal is relaxed with density functional theory in a plane-wave PAW code, using RPBE, a GGA functional, with spin. DFT starts from a learned potential's guess (PET-MAD or PET-OMat) where that lies near the starting structure, and from the starting structure too where the guess goes far. A few collinear magnetic orders are tried wherever a moment survives, and the relaxation keeps the starting symmetry unless such an order lowers it. All this is at 0 K, for perfectly ordered crystals, without zero-point energy, spin–orbit coupling, a Hubbard U or long-range dispersion forces."}, "notes": ["Ce's 4f electrons are in the valence. Functionals often place such levels poorly, and we haven't tested RPBE on them."], "caution": "Some of these results are doubtful; see the notes after them.", "structure": {"cell": {"a": 3.812, "c": 6.352}, "sites": [["Ce", "2a", 0, 0, 0], ["C", "4e", 0, 0, 0.3965]], "relaxed_in": "RPBE", "starting_structure": "a measured one from the Crystallography Open Database", "before_relaxation": {"space_group": "I4/mmm", "cell": {"a": 3.875, "c": 6.477}, "sites": [["Ce", "2a", 0, 0, 0], ["C", "4e", 0, 0, 0.4011]]}}, "values": {"volume_Å3_per_atom": 15.38, "density_g_per_cm3": 5.91, "formation_energy_eV_per_atom": -0.164, "band_gap_eV": 0.0, "magnetic_order": "none"}, "measured": ["Measured at an unlisted temperature: a = 3.875 Å and c = 6.477 Å (Atoji, Journal of Chemical Physics 46, 1891, 1967; COD 1528322). The relaxed volume is 5.1% smaller. In the measured cell, the relaxed fractional coordinates put every atom within 0.03 Å of its measured place. One C atom's nearest C in the measured crystal lies at 1.28 Å, and in the relaxed one those two lie 1.31 Å apart. Either the calculation or the measurement may be at fault, since published coordinates are often much less sure than the cell."], "notes_on_the_results": {"notes": ["Relaxed CeC₂: space group I4/mmm, 3 atoms in the primitive cell, 15.38 Å³ per atom, 5.91 g/cm³", "Neighbours: Ce has 10 C (2 at 2.52 and 8 at 2.77 Å) and 4 Ce at 3.81 Å. C has 1 C at 1.31 Å and 5 Ce (1 at 2.52 and 4 at 2.77 Å).", "Formation energy: −0.164 eV per atom, from fcc Ce (space group Fm-3m) and graphite (space group P6_3/mmc).", "Magnetism: undecided, since the lowest states are too close to rank with confidence. One has a net moment of 0.3 μB per formula unit, and the results here are for another, which has no moments.", "This is the lowest state found from six collinear starts. On the structure relaxed from parallel spins, rougher runs with fewer k-points give the states these energies in meV per Ce: parallel (0.3 μB on Ce), −1.0; no moments, 0. With each relaxed and with the full k-points, this state lies 0.7 meV per Ce below parallel spins.", "Band gap (RPBE): none, so it is a metal. The density of states at the Fermi level, averaged over about 0.1 eV, is 1.47 per eV per atom."]}, "run_times": {"this_calculation": ["RPBE single point, 12 runs: from 2 s (3 atoms, 864 k-points, light settings) to 51 s (6 atoms, 2,400 k-points, spin-polarised) on 4 vCPUs (Intel Xeon), summing to 2.8 min.", "RPBE relaxation, 3 runs (3 atoms): from 24 s (17×17×17 k-mesh, 4 steps) to 43 s (4,800 k-points, 4 steps) on 4 vCPUs (Intel Xeon), summing to 92 s.", "RPBE relaxation, 3 runs (spin-polarised): from 20 s (3 atoms, 4,800 k-points, 6 steps) to 32 s (3 atoms, 17×17×17 k-mesh, 6 steps) on 16 vCPUs, summing to 72 s.", "RPBE single point with band energies (3 atoms, 10×10×10 k-mesh, bands at 424 k-points): 6 s on 4 vCPUs (Intel Xeon).", "Together these used 37 vCPU-minutes."]}}